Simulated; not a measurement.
{"formula": "Na2C2O4N8·3H2O", "space_group": "C2", "property": "electronic permittivity and Born charges", "method": {"name": "HSE06 perturbation theory, with the ions held, on the structure from r²SCAN", "program": "dft", "known_error": "In our tests of HSE06 on 19 crystals without moments, the electronic permittivity was typically 2% from the measured one, and at worst 35% too low, but no tested crystal was molecular or hydrogen-bonded."}, "notes": ["The indices and the reflectance, at normal incidence, hold well below the gap and above the vibrations, and the polarisability is by Clausius and Mossotti's relation. A single permittivity is a mean over directions, and the single index and the reflectance follow from the mean electronic permittivity. The principal indices are listed lowest first, and the birefringence is their spread.", "Tensors have x along a and y in the plane of a and b, and a Born tensor is that of the atom at its site's listed position, with a row for each direction of the field. An element's sites are numbered in the structure's order.", "The structure's stability wasn't tested in HSE06.", "The remaining notes are on the crystal's structure and ground state.", "The gap in r²SCAN is typically 20 to 30% too narrow, by our tests."], "values": {"electronic_permittivity": 2.77, "refractive_index": 1.66, "principal_refractive_indices": [1.374, 1.567, 1.99], "birefringence": 0.616, "reflectance_below_the_gap": 0.062, "electronic_polarisability_Å3_per_formula_unit": 22.9, "electronic_permittivity_tensor": [[3.69, 0, -0.7], [0, 2.46, 0], [-0.7, 0, 2.16]], "born_charges_e": [{"site": "Na", "mean": 1.13, "tensor": [[1.01, -0.16, 0.08], [-0.05, 1.39, -0.09], [0.01, -0.01, 0.98]]}, {"site": "C", "mean": 1.15, "tensor": [[2.85, 0.37, -1.01], [-0.26, -0.43, 0.1], [-0.86, -0.15, 1.04]]}, {"site": "O1", "mean": -1.13, "tensor": [[-1.55, 0, 0.1], [0, -0.84, 0], [0.2, 0, -1.0]]}, {"site": "O2", "mean": -1.0, "tensor": [[-0.93, 0.33, 0.06], [0.12, -1.32, -0.11], [0.03, -0.21, -0.76]]}, {"site": "O3", "mean": -1.62, "tensor": [[-3.03, 0.28, 1.12], [0.14, -0.87, -0.1], [1.04, -0.12, -0.95]]}, {"site": "O4", "mean": -0.94, "tensor": [[-0.51, 1.02, 0.14], [-0.22, -1.83, 0.06], [0.1, -0.43, -0.47]]}, {"site": "N1", "mean": -0.29, "tensor": [[-0.54, 0.53, 0.12], [-0.65, 0.06, 0.17], [0.09, -0.19, -0.37]]}, {"site": "N2", "mean": -0.36, "tensor": [[-0.68, -0.89, 0.21], [0.66, 0.01, -0.17], [0.16, 0.33, -0.4]]}, {"site": "N3", "mean": -1.56, "tensor": [[-3.1, 1.32, 1.1], [0.39, -0.8, -0.23], [1.07, -0.55, -0.77]]}, {"site": "N4", "mean": 2.28, "tensor": [[3.76, 2.02, -1.53], [-0.08, 2.13, 0.09], [-1.44, -0.75, 0.94]]}, {"site": "H1", "mean": 0.64, "tensor": [[1.07, 0.57, -0.18], [0.27, 0.4, -0.1], [-0.24, -0.21, 0.47]]}, {"site": "H2", "mean": 0.57, "tensor": [[0.49, -0.52, 0.02], [-0.16, 0.92, 0.02], [-0.03, 0.21, 0.29]]}, {"site": "H3", "mean": 0.55, "tensor": [[0.39, -0.19, -0.17], [-0.09, 0.76, 0.25], [-0.03, 0.22, 0.49]]}]}, "structure": {"cell": {"a": 8.803, "b": 12.433, "c": 6.102, "beta": 129.2}, "sites": [["Na", "4c", 0.2286, 0, 0.5855], ["C", "4c", 0.1064, 0.2753, 0.4206], ["O", "2a", 0, 0.5868, 0], ["O", "4c", 0.0937, 0.9613, 0.8202], ["O", "4c", 0.1599, 0.7394, 0.8611], ["O", "4c", 0.2474, 0.1152, 0.2826], ["N", "4c", 0.0524, 0.3721, 0.4602], ["N", "4c", 0.0564, 0.1808, 0.4633], ["N", "4c", 0.2097, 0.2928, 0.3265], ["N", "4c", 0.2353, 0.7123, 0.7481], ["H", "4c", 0.0571, 0.6347, 0.9425], ["H", "4c", 0.1342, 0.8866, 0.8726], ["H", "4c", 0.1565, 1.0028, 0.9919]], "relaxed_in": "r²SCAN", "starting_structure": "a measured one from the Crystallography Open Database"}, "ground_state": {"method": "r²SCAN", "program": "dft", "energy_above_hull_meV_per_atom": 477, "magnetic_order": "none"}, "run_times": {"this_property": ["HSE06 single point (25 atoms, 16 k-points): 16 s on 16 vCPUs (AMD EPYC).", "HSE06 DFPT permittivity and Born charges with their ground state (25 atoms, 16 k-points, further k-points of its own for the field's response): 70 s on 16 vCPUs (AMD EPYC).", "Together these used 23 vCPU-minutes."]}}